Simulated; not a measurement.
{"formula": "Cu2HgSiS4", "space_group": "Pmn2_1", "property": "vacancy", "of": {"defect": "S vacancy", "site": ["S", "2a", 0, 0.7116, 0.6647], "charge": 0}, "method": {"name": "r²SCAN supercell, relaxed in a fixed cell", "program": "dft", "known_error": "In 25 pure metals the vacancy's energy was 0.3 eV from the measured one on average and up to 1.1 eV off, and five vacancies other than O's in compounds with a gap were 0.2 to 1.1 eV too low; no alloy or metallic compound was checked, and of magnetic compounds only two oxides, whose O vacancies were 0.3 and 0.9 eV too high."}, "notes": ["It is in a supercell of 64 atoms that repeats every 11.8 Å.", "In the compound the chemical potential of S is at most its element's, and wherever it is lower, the vacancy costs less by as much.", "Only the neutral defect was calculated, though in a crystal with a gap a charged one may cost less.", "An element's sites are numbered in the order in which the structure lists them.", "The values leave out spin–orbit coupling.", "The remaining notes are on the crystal's structure and ground state.", "r²SCAN puts Cu's and Ag's filled d levels too high, so such a compound's gap is typically 0.6 to 1.1 eV too narrow, and can close."], "structure": {"cell": {"a": 7.609, "b": 6.447, "c": 6.266}, "sites": [["Cu", "4b", 0.2489, 0.1734, 0], ["Hg", "2a", 0, 0.3478, 0.4948], ["Si", "2a", 0, 0.6813, 0.0055], ["S", "2a", 0, 0.3576, 0.0893], ["S", "2a", 0, 0.7116, 0.6647], ["S", "4b", 0.2228, 0.8407, 0.1362]], "relaxed_in": "r²SCAN", "starting_structure": "a calculated one from the Materials Project"}, "values": {"formation_energy_with_its_atom_put_in_its_element_eV": 1.99, "the_same_with_no_atom_moved_eV": 3.52, "element_as": "orthorhombic S₈ (space group Fddd)", "change_of_net_moment_muB": 0.0}, "ground_state": {"method": "r²SCAN", "program": "dft", "energy_above_hull_meV_per_atom": 0, "magnetic_order": "none"}, "notes_on_the_results": {"notes": ["Of the sites that DFT relaxed, the cheapest is S2.", "Relaxing moves the nearest atoms: 1 Si by under 0.01 Å; 2 Cu by 0.34 Å outwards on average. The distances that shorten by 0.4 Å or more, to under 3.6 Å, are 1 Hg–Si from 3.86 to 2.65 Å and 2 Cu–Hg from 3.63 to 2.89 Å. One further Hg atom moves by 1.5 Å.", "The crystal's gap in r²SCAN is 0.74 eV, and the vacancy leaves no level deep in it, and no free electrons or holes. Its filled levels lie in the valence band or near it, so any electrons that it frees lie that low, which doesn't rule out a deep donor.", "A learned potential (PET-OMat) gave DFT its first guesses, and found no other low minimum by pushing the atoms around this vacancy. From the undistorted crystal, DFT reached the same energy. Also relaxed: S1 from its first guess, 0.01 eV higher (its largest move is Hg's 2.02 Å and its shortest new contact is Hg–Si at 2.62 Å); S3, 0.10 eV higher (its largest move is Hg's 1.84 Å and its shortest new contact is Hg–Si at 2.61 Å); S1 from a pushed guess, 0.51 eV higher (its largest move is Cu's 0.99 Å and its shortest new contact is Cu–Si at 2.54 Å)."]}, "run_times": {"this_property": ["The learned potential PET-OMat, relaxations of a supercell with a vacancy (63 atoms, 3 defect positions): 57 s on 16 vCPUs (Intel Xeon).", "r²SCAN relaxation in a fixed cell, 8 runs (2×2×2 k-mesh): from 28 s (63 atoms, 5 steps) to 89 s (63 atoms, 16 steps) on 16 vCPUs (AMD EPYC), summing to 7.4 min.", "r²SCAN single point, 20 runs (63 atoms): from 18 s (2×2×2 k-mesh) to 1.8 min (45 k-points) on 16 vCPUs (AMD EPYC), summing to 14 min.", "r²SCAN single point, 2 runs (16 atoms): 13 s (32 k-points) and 43 s (180 k-points) on 4 vCPUs (AMD EPYC).", "Together these used 6.2 vCPU-hours.", "Its runs, timed or not, include those on the perfect crystal, but not any shared ones behind its element's energy."]}}